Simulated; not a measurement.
{"fragment": "Ni(tmeda)Cl2", "formula": "NiC6H16N2Cl2", "abbreviations": {"tmeda": "tetramethylethylenediamine, C6H16N2"}, "face": "δ-Ni₂Si(100)", "about": "Part of a network of reactions for the thermal atomic layer deposition of Ni2Si on itself. The slab was cut from the crystal at rev-vdW-DF2's lattice (a = 5.016, b = 3.715, c = 7.040 Å), and is 6.9 Å thick, with its lowest 44% of atoms held and Ni outermost. In rev-vdW-DF2 it had the lowest surface energy, by only 1 to 3%, of 57 endings of 9 low-index faces that aren't polar, each in its smallest cell, at chemical potentials midway between those of the film's equilibria with its two neighbouring solids. In rev-vdW-DF2's tests of this slab with Cl, CO and an adatom, a finer k-mesh than the energies' moved an energy of adsorption by up to 0.007 eV (0.5%), a wider cell (where the site was the same) by 0.009 eV (0.7%), and more held layers by 0.07 eV (5.0%), where the percentages are of those energies' mean size. The film is taken to be this form of the crystal, though it may grow in another, or be amorphous.", "method": "Plane-wave PAW DFT. rev-vdW-DF2 made the structures and vibrations, from starts that learned potentials proposed, and r²SCAN+rVV10, optB88-vdW and RPBE are single points on those structures. optB88-vdW is close kin to rev-vdW-DF2, so their agreement shows little, and RPBE has no dispersion, so it binds large fragments too weakly. A star marks what is adsorbed. Each fragment is alone in its cell on a clean face, where a film that grows is crowded and rough. Energies are electronic, with no zero-point energy unless they say so. The slab is Ni72Si36, with its lowest 48 atoms held, in a cell of 1.57 nm² by 25 Å, with a dipole correction. Its k-mesh is 2×2 shifted for structures and 2×2 shifted for energies, which are extrapolated from a Gaussian smearing of 0.2 eV. Each energy had a search for lower electronic states. rev-vdW-DF2's also tested for a magnet, and the other methods have spin only where it found one. Free molecules and solids were relaxed in rev-vdW-DF2 too, in cells and meshes of their own, and each method has one cutoff for them and the slab. Atoms count as bonded within 1.22 times the sum of their covalent radii plus 0.1 Å, and hollows of different stacking aren't told apart. Wavenumbers are with the slab held still, so by the reduced mass the stretch of a bond to one of its atoms is too low, by up to about half where that atom is much the lighter.", "search": "The learned potential PET-MAD relaxed 112 starts, which were made by bringing the free molecule down onto the face, and as that could put its centre on the slab, 72 more that were docked. It then tried 96 changes to the lowest. Another learned potential relaxed 144 more starts. DFT relaxed 4 of the proposed structures. Its metal stayed off the slab. ", "known_errors": ["Against 9 binding energies of H, O and small molecules on Ru, Rh and Ir, derived from measurements, the mean absolute error was 0.33 eV (29% of the mean size) in rev-vdW-DF2, 0.49 (43%) in r²SCAN+rVV10, 0.33 (29%) in optB88-vdW and 0.29 (25%) in RPBE. In rev-vdW-DF2, all of them were too strong. RPBE's error is mostly that of NH₃ and two alkanes, which it binds too weakly or not at all. In rev-vdW-DF2, 7 differences between them of over 0.2 eV (0.61 on average) were 25% off, and 100% had the right sign. So rev-vdW-DF2 missed our pass mark (0.2 eV and 25%, with differences under 50% off and 85% right in sign). Trends between faces are barely tested. No measured case had a halogen, a precursor or a large ligand, or was on Mo or a compound.", "In all 26 whole reactions that were checked against tabulated enthalpies (of metal halides, carbonyls and RuO₄), all four methods put the way from the gaseous precursor to the film too far uphill, by a mean 1.6 to 1.9 eV a molecule (47% to 57% of the mean size). Their spread doesn't show this error, and how it's shared among the steps is unknown.", "A random 75 early fragments were searched again, about three times as hard and from another seed. In rev-vdW-DF2 that found a state over 0.1 eV lower (3% of a mean formation energy) in 6 of them, by at most 0.8 eV. The larger ones among them had had about 50 to 65 starts on PET-MAD, where later ones have 112."], "adsorption_energy_eV": {"reaction": "Ni(tmeda)Cl2(g) → Ni(tmeda)Cl2*", "rev-vdW-DF2": -2.59, "r²SCAN+rVV10": -2.32, "optB88-vdW": -2.69, "RPBE": -0.89, "range": "1.80 eV, 85% of their mean size (0.37 eV without RPBE)", "signs": "agree"}, "formation_energy_eV": {"reaction": "Ni(solid) + 6 CH4(g) + 2 NH3(g) + 2 HCl(g) → Ni(tmeda)Cl2* + 8 H2(g)", "rev-vdW-DF2": 2.51, "r²SCAN+rVV10": 2.75, "optB88-vdW": 2.18, "RPBE": 5.95, "range": "3.77 eV, 113% of their mean size (0.57 eV without RPBE)", "signs": "agree"}, "desorption": {"about": "Whole, by detailed balance with an ideal gas, assuming that every collision sticks with no barrier, on 15 sites a nm². It may react sooner. The adsorbate's atoms vibrate harmonically on a rigid slab, with imaginary modes and those under 50 cm⁻¹ raised to that, which understates the entropy of what is loosely bound.", "°C": [200, 300, 400], "rev-vdW-DF2_zero_point_change_on_adsorbing_eV": 0.01, "free_energy_of_adsorption_at_10_Pa_eV": {"rev-vdW-DF2": [-1.19, -0.92, -0.64], "r²SCAN+rVV10": [-0.92, -0.65, -0.37], "optB88-vdW": [-1.3, -1.02, -0.74], "RPBE": [0.51, 0.79, 1.06]}, "log10_rate_constant_per_s": {"rev-vdW-DF2": [-9.0, -4.4, -1.2], "r²SCAN+rVV10": [-6.1, -2.0, 0.9], "optB88-vdW": [-10.1, -5.3, -1.9], "RPBE": [9.1, 10.6, 11.6], "range": [19.2, 15.9, 13.5], "range_without_RPBE": [4.0, 3.3, 2.8]}}, "in_rev-vdW-DF2": {"bonded": "Cl to 1 Ni (×2)", "bonds_to_the_slab_Å": {"Cl26–Ni(s)": [2.22], "Cl27–Ni(s)": [2.22]}, "own_bonds_Å": {"Ni1–N6": 2.02, "C2–N6": 1.48, "N6–C7": 1.48, "N6–C11": 1.49, "C11–C14": 1.51, "Ni1–N17": 2.02, "C14–N17": 1.49, "N17–C18": 1.48, "N17–C22": 1.48, "Ni1–Cl26": 2.2, "Ni1–Cl27": 2.22}, "bader_charge_e": 0.0, "bader_charges_e": {"Ni1": 0.7, "C2": 0.27, "N6": -0.92, "C7": 0.29, "C11": 0.3, "C14": 0.3, "N17": -0.92, "C18": 0.3, "C22": 0.27, "Cl26": -0.5, "Cl27": -0.51}, "work_function_eV": {"clean": 4.96, "with_it": 3.36}, "d_band_centre_of_the_bonded_atoms_when_clean_eV": -1.34, "largest_move_of_a_slab_atom_Å": 0.13, "wavenumbers_cm-1": "34 40 47 58 59 81 110 163 175 187 198 205 220 234 236 247 256 277 288 293 296 318 326 386 403 435 448 475 488 591 758 789 926 935 971 981 990 1028 1044 1073 1077 1104 1146 1169 1190 1218 1222 1261 1267 1331 1368 1379 1381 1405 1410 1414 1415 1423 1429 1438 1441 1444 1448 1456 1463 2896 2905 2908 2917 2917 2935 2960 2979 3001 3004 3014 3019 3039 3056 3063 3068", "poses_and_their_eV_above_it_on_the_structures_mesh": [["Cl to 1 Ni (×2)", 0.0], ["Cl to 1 Ni (×2)", 0.05]], "structure_Å": "Ni1 0.00 0.00 2.94; C2 -1.41 2.62 2.68; H3 -0.92 2.70 1.70; H4 -1.56 3.64 3.09; H5 -2.38 2.14 2.53; N6 -0.57 1.82 3.59; C7 -1.33 1.61 4.86; H8 -0.75 1.00 5.56; H9 -2.26 1.08 4.62; H10 -1.56 2.58 5.32; C11 0.69 2.56 3.84; H12 1.06 2.91 2.86; H13 0.49 3.46 4.45; C14 1.68 1.65 4.51; H15 2.67 2.14 4.62; H16 1.34 1.37 5.51; N17 1.82 0.41 3.70; C18 2.39 -0.66 4.56; H19 1.67 -0.90 5.36; H20 3.34 -0.31 5.00; H21 2.57 -1.56 3.96; C22 2.75 0.65 2.57; H23 2.83 -0.26 1.96; H24 2.37 1.45 1.93; H25 3.75 0.93 2.94; Cl26 -2.05 -0.46 2.27; Cl27 0.65 -2.02 2.29; Ni(s) -2.14 -0.13 0.08; Ni(s) 0.98 -2.08 0.10"}, "doubts": ["Some of these results are doubtful; see the notes after them."], "notes_on_the_results": {"doubts": ["Each method takes the free molecule at its own lowest spin, with 0 unpaired electrons in rev-vdW-DF2, but 2 in r²SCAN+rVV10 and 2 in RPBE. On the surface they all began from rev-vdW-DF2's spin, so one that favours another may bind it too weakly, by up to several tenths of an eV."]}, "run_times": ["a search for a fragment's poses with the learned potential PET-MAD (135 atoms): 1,835 s on 16 vCPUs (AMD EPYC).", "relaxations with a learned potential, and not DFT (135 atoms): 35 s on one shared H100.", "rev-vdW-DF2 relaxation of a slab, 5 runs (108 to 135 atoms): 70 to 514 s each on 16 vCPUs (AMD EPYC, Intel Xeon).", "rev-vdW-DF2 single point on a slab, with a search for lower electronic states, 3 runs (108 to 135 atoms): 65 to 739 s each on 16 vCPUs (AMD EPYC).", "r²SCAN+rVV10 single point on a slab, with a search for lower electronic states, 2 runs (108 to 135 atoms): 247 to 272 s each on 16 vCPUs (AMD EPYC).", "optB88-vdW single point on a slab, with a search for lower electronic states, 2 runs (108 to 135 atoms): 76 to 78 s each on 16 vCPUs (AMD EPYC).", "RPBE single point on a slab, with a search for lower electronic states, 2 runs (108 to 135 atoms): 51 to 70 s each on 16 vCPUs (AMD EPYC).", "rev-vdW-DF2 force constants of an adsorbate by finite differences in the DFT code, 5 runs (135 atoms): 887 to 3,929 s each on 16 vCPUs (AMD EPYC, Intel Xeon)."]}